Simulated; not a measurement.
{"formula": "La4Cu", "space_group": "I4/m", "property": "optical response and colour of a metal", "method": {"name": "r²SCAN", "program": "dft", "known_error": "In our tests on 21 metals, its reflectance near 633 nm missed the measured one by 4 percentage points in the median, but by 19 to 28 in copper, TiN and AuAl₂, and in an earlier test by 38 in VN."}, "notes": ["The spectrum is that of independent particles, without local fields or spin–orbit coupling. The free electrons' damping isn't calculated, but taken as 0.1 eV. The transitions between bands are smeared by 0.1 eV, and their lifetimes, which would smooth peaks and dips, are left out.", "A reflectance is a flat surface's at normal incidence, and the colour is that of its mirror reflection in daylight. They and ε are means over polarisations. The film is free-standing and has that mean ε, and the sunlight is AM1.5G. The sphere is far smaller than the wavelength, and a value for a range is a mean over photon energy.", "r²SCAN puts the filled d bands of Cu too high, so any transitions from them begin too low, in a true metal by some tenths of an eV. These are the figures of the magnetic order that is given, and can change much with that order. The plasma energy and colour can be far off if the moments are false. r²SCAN misplaces the f levels of La, so the transitions from or to them are unreliable.", "The lowest plasmon is taken as the first energy at which ε₁ rises through zero with an ε₂ under 2, or under 5 if that zero is sharp. The strongest peak of energy loss can lie far higher. Over 8 eV ε₁ often grazes zero, so the plasmon can be many eV wide, and another zero could have counted. Its energy hasn't been tested against measurement."], "caution": "The crystal's structure or ground state is in some doubt; see the notes after the results.", "values": {"unscreened_plasma_energy_of_free_electrons_eV": 3.04, "polarisation_of_plasmon_and_onset": "none, as they are those of the mean ε", "lowest_plasmon_eV": 10.63, "interband_onset_eV": null, "reflectance_percent": {"450 nm": 63, "550 nm": 68, "633 nm": 67, "650 nm": 67}, "permittivity_at_633_nm": {"ε1": -11, "ε2": 24}, "interband_ε2": {"0.5 eV": 81, "0.75 eV": 55, "1 eV": 43, "1.25 eV": 38, "1.5 eV": 33, "2 eV": 23, "3 eV": 8.7, "5 eV": 3.9}, "plasmonic_quality_−ε1/ε2_at_633_nm": 0.47, "colour_CIELAB": {"L*": 86, "a*": -2, "b*": 4, "C*": 4}, "sunlight_absorbed_by_an_opaque_piece_percent": 34, "daylight_through_a_10_nm_film_percent": 21, "width_of_hyperbolic_range_eV": 0.0, "absorption_of_a_small_sphere_in_water_um2_per_um3": {"400 to 700 nm": 18, "700 to 1350 nm": 4.0}, "mean_interband_ε2_from_800_to_2500_nm": 47}, "structure": {"cell": {"a": 9.294, "c": 3.786}, "sites": [["La", "8h", 0.2424, 0.4257, 0], ["Cu", "2a", 0, 0, 0]], "relaxed_in": "r²SCAN", "starting_structure": "a calculated one from the Alexandria database"}, "ground_state": {"method": "r²SCAN", "program": "dft", "energy_above_hull_meV_per_atom": 5, "magnetic_order": "antiferromagnetic"}, "notes_on_the_results": {"notes": ["The free electrons' plasma energy is 3.04 eV (3.0 across c and 3.1 along c). With the transitions between bands, the lowest plasmon lies at 10.63 eV, where the mean ε₁ rises through zero and ε₂, with the free electrons' part, is 0.59.", "The mean ε₂ of the transitions between bands is already over 1 at 0.3 eV, the lowest energy that is looked at, so no onset is given. A clear window, in which it stays under 1 just above the plasmon, is looked for only where the plasmon lies under 5 eV.", "The absorption of a small sphere of it in water has no strong, clear peak between 0.5 and 5 eV, but rises to 132 μm² per μm³ by 5 eV. The sphere's plasmon needs ε₁ near −3.5 and a small ε₂.", "The remaining notes are on the crystal's structure and ground state.", "DFT often gives a metal weak moments that the real one lacks, so this one's may not be real."]}, "run_times": {"this_property": ["r²SCAN single point with independent-particle optics (5 atoms, 648 k-points, 126 bands, k·p interpolation between the k-points, spin-polarised): 1.7 min on 16 vCPUs (AMD EPYC)."]}}